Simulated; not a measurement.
{"fragment": "SiH2CH3", "formula": "SiCH5", "covered_by": "Si*, 18 in the cell, or 11.8 a nm²", "face": "TaSi₂(10-12)", "about": "Part of a network of reactions for the thermal atomic layer deposition of TaSi2 on itself. The slab was cut from the crystal at rev-vdW-DF2's lattice (a = 4.800, c = 6.586 Å), and is 7.6 Å thick, with its lowest 52% of atoms held and Si outermost. In rev-vdW-DF2 it had the lowest surface energy of 24 endings of 6 low-index faces that aren't polar, each in its smallest cell, at chemical potentials midway between those of the film's equilibria with its two neighbouring solids. In rev-vdW-DF2's tests of this slab with Cl, CO and an adatom, a finer k-mesh than the energies' moved an energy of adsorption by up to 0.009 eV (0.6%), a wider cell (where the site was the same) by 0.01 eV (0.7%), and more held layers by 0.06 eV (3.8%), where the percentages are of those energies' mean size.", "method": "Plane-wave PAW DFT in our DFT code. rev-vdW-DF2 made the structures and vibrations, from starts that learned potentials proposed, and r²SCAN+rVV10, optB88-vdW and RPBE are single points on those structures. optB88-vdW is close kin to rev-vdW-DF2, so their agreement shows little. RPBE has no dispersion, so it binds large fragments too weakly, to the slab and to each other. A star marks what is adsorbed. Energies are electronic, with no zero-point energy unless they say so. PET-MAD ran with D3 dispersion. The slab is Ta27Si60, with its lowest 45 atoms held, in a cell of 1.53 nm² by 27.5 Å, with a dipole correction. Its k-mesh is 2×2 shifted for structures and 3×3 shifted for energies, which are extrapolated from a Gaussian smearing of 0.2 eV. Each energy had a search for lower electronic states. rev-vdW-DF2's also tested for a magnet, and the other methods have spin only where it found one. In a bond or a structure the slab's atoms are marked (s) and the layer's (l), and z is from the slab's highest atom under the layer alone. Atoms count as bonded within 1.22 times the sum of their covalent radii plus 0.1 Å, and hollows of different stacking aren't told apart. Wavenumbers are with the slab held still, so by the reduced mass the stretch of a bond to one of its atoms is too low, by up to about half where that atom is much the lighter. The layer is held still too, so the stretch of a heavy atom's bond to one of its light atoms can be several times too low. The layer serves as the surface. Its atoms stay near their places in the lowest arrangement found in which all touch the slab, and none of the slab's moves by over about 1.8 Å. Each energy is taken against that layer alone. Whatever the equation names is added to the whole layer. Whether such a layer would form, or last at a process's temperature, isn't tested here.", "the_layer_alone_in_rev-vdW-DF2": {"copies_by_their_bonds": {"Si to 1 Si and 1 Ta": 5, "Si to 3 Si and 1 Ta": 4, "Si to 2 Si and 2 Ta": 4, "Si to 1 Si": 2, "Si to 4 Si and 2 Ta": 1, "Si to 1 Si and 2 Ta": 1, "no bond to the slab": 1}, "contacts_of_bonding_length_between_copies": {"Si–Si": 20}, "it_rebuilds_the_face": "It moves atoms of the slab by up to about 1.6 Å."}, "known_errors": ["Against 9 binding energies of H, O and small molecules on Ru, Rh and Ir, derived from measurements, the mean absolute error was 0.33 eV (29% of the mean size) in rev-vdW-DF2, 0.49 (43%) in r²SCAN+rVV10, 0.33 (29%) in optB88-vdW and 0.29 (25%) in RPBE. In rev-vdW-DF2, all of them were too strong. RPBE's error is mostly that of NH₃ and two alkanes, which it binds too weakly or not at all. In rev-vdW-DF2, 7 differences between them of over 0.2 eV (0.61 on average) were 25% off, and 100% had the right sign. So rev-vdW-DF2 missed our pass mark (0.2 eV and 25%, with differences under 50% off and 85% right in sign). Trends between faces are barely tested. No measured case had a halogen, a precursor or a large ligand, or was on Mo or a compound.", "That check is of clean faces. Among spectators only two values were checked, water's binding among O on Ru and CO's barrier to burning among O on Rh (with 0.44 of a layer, against the measured 0.5), and the mean absolute error was 0.18 eV (20% of the mean size) in rev-vdW-DF2, 0.33 (37%) in r²SCAN+rVV10, 0.18 (21%) in optB88-vdW and 0.27 (30%) in RPBE. These are too few for a pass.", "A lower arrangement may exist. A fragment that is no step's reactant has seldom had such a start.", "Of 161 random states and tops on covered faces, a search twice as long from another seed found one lower by over 0.1 eV for 29 (18%), by 1.12 eV at most, and only a higher one for 25. It found one for 1 of the 2 that had none.", "In 14 random cases with no spin in the narrower cells, VASP's r²SCAN+rVV10 gave the saddles' heights over their two ends within 0.008 eV of this program's on average (1.0% of their mean size), and 0.04 eV at worst."], "search": "The learned potential PET-MAD relaxed 40 starts, and then 16 changes to the lowest. Another learned potential relaxed the lowest again, with more starts. DFT relaxed 5 of the proposed structures.", "reaction": "CH4(g) + SiH4(g) → SiH2CH3* + 1.5 H2(g)", "its_energy_eV": {"covered": {"rev-vdW-DF2": -0.7, "r²SCAN+rVV10": -0.84, "optB88-vdW": -0.74, "RPBE": -0.17, "range": "0.67 eV, 109% of their mean size (0.14 eV without RPBE)", "signs": "agree"}, "clean": {"rev-vdW-DF2": -0.83, "r²SCAN+rVV10": -0.9, "optB88-vdW": -0.62, "RPBE": -0.04}}, "rise_from_the_clean_face_eV": {"rev-vdW-DF2": 0.13, "r²SCAN+rVV10": 0.06, "optB88-vdW": -0.12, "RPBE": -0.13, "range": "0.26 eV, 236% of their mean size (0.25 eV without RPBE)", "signs": "differ"}, "in_rev-vdW-DF2": {"bonded": "Si to 1 Si", "bonded_on_the_clean_face": "Si to 2 Si and 2 Ta; H to 1 Ta (×2)", "bonds_to_the_slab_Å": {"Si5–Si(l)": [2.35]}, "own_bonds_Å": {"C1–H2": 1.1, "C1–H3": 1.1, "C1–H4": 1.1, "C1–Si5": 1.88, "Si5–H6": 1.5, "Si5–H7": 1.5}, "bader_charge_e": 0.24, "bader_charges_e": {"C1": -0.72, "H2": 0.02, "H3": 0.02, "H4": 0.02, "Si5": 2.19, "H6": -0.65, "H7": -0.65}, "work_function_eV": {"the_layer_alone": 4.92, "with_it": 4.6}, "wavenumbers_cm-1": "37 46 72 144 159 286 421 587 652 688 838 860 906 1236 1401 1403 2129 2143 2936 3014 3022", "structure_Å": "C1 0.00 0.00 3.60; H2 0.52 0.48 2.75; H3 0.35 0.47 4.53; H4 0.29 -1.06 3.61; Si5 -1.86 0.20 3.43; H6 -2.58 -0.43 4.58; H7 -2.26 1.64 3.35; Si(l) -2.58 -0.84 1.44"}, "run_times": ["a search for a fragment's layers with the learned potential PET-MAD (120 atoms): 3,167 s on 16 vCPUs (AMD EPYC).", "anneals by molecular dynamics, and relaxations with a learned potential, and not DFT (105 atoms): 94 s on one shared H100.", "relaxations with a learned potential, and not DFT, 2 runs (105 to 112 atoms): 2 to 24 s each on one shared H100.", "rev-vdW-DF2 relaxation of a slab in our DFT code, 10 runs (105 to 112 atoms): 73 to 674 s each on 16 vCPUs (AMD EPYC, Intel Xeon).", "rev-vdW-DF2 single point on a slab in our DFT code, with a search for lower electronic states, 4 runs (105 to 112 atoms): 32 to 478 s each on 16 vCPUs (AMD EPYC).", "a search for a fragment's poses with the learned potential PET-MAD (112 atoms): 487 s on 16 vCPUs (Intel Xeon).", "r²SCAN+rVV10 single point on a slab in our DFT code, with a search for lower electronic states, 2 runs (105 to 112 atoms): 408 to 628 s each on 16 vCPUs (Intel Xeon).", "optB88-vdW single point on a slab in our DFT code, with a search for lower electronic states, 2 runs (105 to 112 atoms): 74 to 162 s each on 16 vCPUs (AMD EPYC, Intel Xeon).", "RPBE single point on a slab in our DFT code, with a search for lower electronic states, 2 runs (105 to 112 atoms): 79 to 165 s each on 16 vCPUs (AMD EPYC, Intel Xeon).", "rev-vdW-DF2 force constants of an adsorbate by finite differences in our DFT code, 2 runs (112 atoms): 786 to 1,417 s each on 16 vCPUs (Intel Xeon)."]}